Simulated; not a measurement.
{"formula": "Y2Pd4AlSi3", "space_group": "P-4m2", "property": "relaxed structure and formation energy", "method": {"name": "r²SCAN", "program": "dft", "known_error": "On alloys and other crystals with few anions or none in our tests, it missed measured formation enthalpies by 0.05 eV per atom and volumes by 1.5% on average. Its competing phases and elements may have used any of our builds. Put on one zero, their energies agreed within 0.13 meV per atom in nine of ten, but about one magnetic run in fifty ended in another state."}, "notes": ["A learned potential took the relaxation's first steps, and DFT finished it. No distortion of lower symmetry was looked for, except any that an order of spins or orbitals brings, so the crystal may be unstable against one.", "The hull is built from a list of measured and predicted phases of these elements, in the same method. Most of those were relaxed by a learned potential and then loosely by DFT, which in a few left the potential's cell as it was.", "In our tests the cohesive energies of 22 transition metals missed by 0.4 eV per atom on average, and a compound carries its elements' errors in proportion.", "The states at the Fermi level are averaged over about 0.1 eV.", "A label such as Pd1 counts that element's sites, in the structure's order.", "The formation energy is relative to hcp Y (ferromagnetic in r²SCAN, unlike the real metal; the moments lower that metal by about 40 meV per Y atom), fcc Pd (ferromagnetic in r²SCAN, unlike the real metal; the moments lower that metal by about 10 meV per Pd atom), fcc Al and diamond Si.", "Our list of phases has no other structure of this formula, so none was compared."], "structure": {"cell": {"a": 4.126, "c": 10.177}, "sites": [["Y", "2g", 0, 0.5, 0.2477], ["Pd", "1a", 0, 0, 0], ["Pd", "1b", 0.5, 0.5, 0], ["Pd", "2g", 0, 0.5, 0.6351], ["Al", "1c", 0.5, 0.5, 0.5], ["Si", "1d", 0, 0, 0.5], ["Si", "2g", 0, 0.5, 0.8686]], "relaxed_in": "r²SCAN", "before_relaxation": {"source": "a calculated one from the Alexandria database", "space_group": "P-4m2", "cell": {"a": 4.166, "c": 10.164}, "sites": [["Y", "2g", 0, 0.5, 0.2485], ["Pd", "1a", 0, 0, 0], ["Pd", "1b", 0.5, 0.5, 0], ["Pd", "2g", 0, 0.5, 0.6348], ["Al", "1c", 0.5, 0.5, 0.5], ["Si", "1d", 0, 0, 0.5], ["Si", "2g", 0, 0.5, 0.8694]]}}, "values": {"formation_energy_eV_per_atom": -0.957, "energy_above_hull_meV_per_atom": 32, "cohesive_energy_eV_per_atom": 5.18, "band_gap_eV": 0.0, "states_at_fermi_level_per_eV_per_atom": 0.47, "unenhanced_sommerfeld_coefficient_mJ_per_K2_per_mol_of_atoms": 1.11, "density_g_per_cm3": 6.85, "volume_Å3_per_atom": 17.33, "magnetic_order": "none", "dimensions_of_bonding": 3, "is_polar": false, "nearest_neighbours_Å": {"Pd–Si": 2.38, "Pd–Al": 2.48, "Y–Si": 3.15}, "neighbours": {"Y": "6 Si (4 at 3.15 and 2 at 3.29 Å), 8 Pd (4 at 3.15 and 4 at 3.26 Å) and 2 Al at 3.29 Å [1 more Si at 3.86 Å]", "Pd1 and Pd2": "4 Si at 2.46 Å, 4 Pd at 2.92 Å and 4 Y at 3.26 Å", "Pd3": "3 Si (1 at 2.38 and 2 at 2.48 Å), 2 Al at 2.48 Å and 4 Y at 3.15 Å", "Al": "4 Pd at 2.48 Å, 4 Si at 2.92 Å and 4 Y at 3.29 Å [distorted cuboctahedron]", "Si1": "4 Pd at 2.48 Å, 4 Al at 2.92 Å and 4 Y at 3.29 Å [distorted cuboctahedron]", "Si2": "5 Pd (1 at 2.38 and 4 at 2.46 Å) and 4 Y at 3.15 Å"}, "shortest_distances_of_other_pairs_Å": {"Si–Si": 3.96}, "lowest_mixture_of_other_formulas": [{"formula": "YPd2Si2", "space_group": "I4/mmm", "share_of_atoms": 0.5, "formation_energy_eV_per_atom": -0.976, "structure_is_from": "the Materials Project"}, {"formula": "YPdSi", "space_group": "Pmmn", "share_of_atoms": 0.3, "formation_energy_eV_per_atom": -1.052, "structure_is_from": "the Materials Project"}, {"formula": "PdAl", "space_group": "P2_13", "share_of_atoms": 0.2, "formation_energy_eV_per_atom": -0.926, "structure_is_from": "the Materials Project"}], "energy_above_that_mixture_meV_per_atom": 32}, "notes_on_the_results": {"notes": ["No lower state came from starting with parallel or opposed spins."]}, "run_times": {"relaxation_and_ground_state": ["The learned potential PET-MAD, first guess at the structure, which DFT may not use (10 atoms): 14 s on 4 vCPUs (AMD EPYC).", "r²SCAN single point, 10 runs: from 11 s (10 atoms, 196 k-points, light settings) to 26 s (20 atoms, 98 k-points, spin-polarised, light settings) on 4 vCPUs (AMD EPYC), summing to 3.0 min.", "r²SCAN single point, 2 runs (20 atoms, spin-polarised, light settings): 20 s (108 k-points) and 29 s (128 k-points) on 16 vCPUs (AMD EPYC).", "r²SCAN relaxation (10 atoms, 256 k-points, 5 steps): 14 s on 16 vCPUs (AMD EPYC).", "r²SCAN single point with band energies (10 atoms, 256 k-points, bands at 126 k-points): 14 s on 16 vCPUs (AMD EPYC).", "Together these used 34 vCPU-minutes."]}}